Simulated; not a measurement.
{"formula": "MgHg(SO4)2", "space_group": "C2/m", "property": "electric field gradients and quadrupole couplings", "method": {"name": "r²SCAN", "program": "dft", "known_error": "These runs use's own PAW data, which differ from the ground state's."}, "notes": ["The gradients are for atoms at rest. Vzz is the tensor's principal value of largest size. A coupling is the size of eQVzz/h, for the isotope's tabulated quadrupole moment Q (Stone, IAEA, INDC(NDS)-0833, 2021). A site's number counts its element's sites in the structure's order.", "Spin–orbit coupling is left out, which can move the gradients at and beside Hg. In our tests it moved some heavy elements' by next to nothing, and Bi's in Bi₂Se₃ by over half.", "We haven't compared a gradient at Hg with measurement, so the known error doesn't cover it.", "The remaining notes are on the crystal's structure and ground state.", "The gap in r²SCAN is typically 20 to 30% too narrow, by our tests."], "values": {"sites": {"Mg": {"Vzz_1e21_V_per_m2": -0.78, "asymmetry": 0.48, "isotope": "25Mg", "quadrupole_coupling_size_MHz": 3.73, "highest_NQR_line_MHz": 1.07}, "Hg": {"Vzz_1e21_V_per_m2": -40.7, "asymmetry": 0.32, "Vzz_axis": "towards a neighbouring O", "isotope": "201Hg", "quadrupole_coupling_size_MHz": 381, "highest_NQR_line_MHz": 194}, "S": {"Vzz_1e21_V_per_m2": 1.75, "asymmetry": 0.19, "isotope": "33S", "quadrupole_coupling_size_MHz": 2.94, "highest_NQR_line_MHz": 1.48}, "O1": {"Vzz_1e21_V_per_m2": 13.4, "asymmetry": 0.16, "isotope": "17O", "quadrupole_coupling_size_MHz": 8.31, "highest_NQR_line_MHz": 2.48}, "O2": {"Vzz_1e21_V_per_m2": 15.0, "asymmetry": 0.61, "isotope": "17O", "quadrupole_coupling_size_MHz": 9.28, "highest_NQR_line_MHz": 2.62}, "O3": {"Vzz_1e21_V_per_m2": 13.6, "asymmetry": 0.26, "isotope": "17O", "quadrupole_coupling_size_MHz": 8.43, "highest_NQR_line_MHz": 2.5}}}, "structure": {"cell": {"a": 8.257, "b": 5.309, "c": 7.177, "beta": 96.14}, "sites": [["Mg", "2a", 0, 0, 0], ["Hg", "2c", 0, 0, 0.5], ["S", "4i", 0.3379, 0, 0.7768], ["O", "4i", 0.2247, 0, 0.918], ["O", "4i", 0.252, 0, 0.5808], ["O", "8j", 0.0583, 0.2723, 0.2071]], "relaxed_in": "r²SCAN", "starting_structure": "a guess, made by putting other elements into another crystal's structure, and relaxing or resizing it with learned potentials"}, "ground_state": {"method": "r²SCAN", "program": "dft", "energy_above_hull_meV_per_atom": 0, "magnetic_order": "none"}, "run_times": {"this_property": ["r²SCAN single point with electric field gradients (12 atoms, 288 k-points): 13 s on 4 vCPUs (Intel Xeon)."]}}